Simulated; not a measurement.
{"formula": "Sr2BiIrO6", "space_group": "R-3", "property": "infrared spectrum", "method": {"name": "PBEsol+U (U = 2.5 eV on Ir), from the harmonic vibrations at Γ and the Born charges", "program": "dft", "known_error": "In our tests of r²SCAN on 200 measured infrared and Raman lines of 41 crystals, half of the frequencies were within 1.6% and nine in ten within 7%, soft ones worst, but no intensity was compared with a measurement; none of those tests was on a magnet or was in PBEsol+U."}, "notes": ["By symmetry, the optical modes are 4Ag + 4Eg, seen in Raman spectra alone; and 5Au + 5Eu, seen in infrared spectra alone.", "Only a few kinds of bond are examined in naming a mode's motion, so it may also stretch others.", "The lines are at their harmonic, transverse frequencies. Stability away from Γ wasn't calculated. Intensities are areas, averaged over directions and for a mole of the formula as it's written. A relative one has the largest as 100, and is null where symmetry forbids the line. Brackets give the direction of the field that is absorbed. Only the main shares of the kinetic energy are given.", "The remaining notes are on the crystal's structure and ground state.", "With spin–orbit coupling a gap in r²SCAN is usually too narrow, so it needn't be nearer the real one than the gap without.", "The magnetic orders were compared without spin–orbit coupling, which is strong on Ir, and can change which is lowest.", "r²SCAN can choose the wrong magnetic order, or give one to a crystal that really has none."], "caution": "Some of these results are doubtful; see the notes after them.", "values": {"infrared_active_lines": 10, "strongest_line_cm-1": null}, "structure": {"cell": {"a": 5.995, "c": 13.779}, "sites": [["Sr", "6c", 0, 0, 0.2599], ["Bi", "3a", 0, 0, 0], ["Ir", "3b", 0, 0, 0.5], ["O", "18f", 0.0343, 0.432, 0.2475]], "relaxed_in": "r²SCAN", "starting_structure": "a calculated one, made by putting other elements into a structure from the Materials Project or the Crystallography Open Database and relaxing it with the learned potential PET-OMat"}, "ground_state": {"method": "r²SCAN", "program": "dft", "energy_above_hull_meV_per_atom": 52, "magnetic_order": "antiferromagnetic"}, "notes_on_the_results": {"notes": ["In r²SCAN the gap is under 0.3 eV, so the crystal was relaxed again in PBEsol+U, with a U of 2.5 eV on Ir. These results are for that crystal, and the structure that is given is the one from which it began. The new cell is 1.3% smaller, and its gap on the k-mesh is 0.28 eV. In PBEsol+U the gap is only 0.27 eV, under the 0.3 eV that we ask of an infrared spectrum. So the spectrum's numbers are only as calculated, and none but the number of lines counts as a value.", "The Born charges, as means over directions and each element's atoms, are 2.61 for Sr, 6.46 for Bi, 8.00 for Ir and −3.28 for O. A line's dipole needn't follow from the mean Born charges, since their principal values run from −6.53 to −1.40 for O.", "Spin–orbit coupling closes the gap in r²SCAN, so these values, which leave it out, may be far off.", "The remaining notes are on the crystal's structure and ground state.", "Without a U, the gap in r²SCAN of a compound with moments on an open d shell can be several times too narrow."]}, "run_times": {"this_property": ["PBEsol+U single point, 12 runs (20 atoms, spin-polarised): from 6 s (25 k-points, light settings) to 23 s (32 k-points) on 4 vCPUs, summing to 2.9 min.", "PBEsol+U single point, 2 runs (20 atoms, spin-polarised): 11 s (196 k-points) and 12 s (200 k-points) on 16 vCPUs (AMD EPYC).", "PBEsol+U search for the lowest filling of the orbitals, 2 runs (20 atoms, 16 k-points, spin-polarised, light settings): 5 to 58 s each on 4 vCPUs (AMD EPYC).", "PBEsol+U relaxation (20 atoms, 81 k-points, spin-polarised, 6 steps): 17 s on 16 vCPUs (AMD EPYC).", "PBEsol+U single point with band energies, 3 runs (20 atoms, 196 k-points, spin-polarised): from 12 s (bands at 30 k-points) to 24 s (bands at 99 k-points) on 16 vCPUs (AMD EPYC), summing to 51 s.", "PBEsol+U DFPT Γ-point phonons, permittivity and Born charges with their ground state (20 atoms, 196 k-points, further k-points of its own for the field's response, spin-polarised): 4.7 min on 16 vCPUs (AMD EPYC).", "Together these used 1.9 vCPU-hours."]}}